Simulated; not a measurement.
{"step": "cyclo[CH2CH2CH2CHCH]* → cyclo[CH2CH2CHCHCH]* + H*", "face": "RhAl(110)", "about": "Part of a network of reactions for the thermal atomic layer deposition of RhAl on itself. The slab was cut from the crystal at rev-vdW-DF2's lattice (a = 2.990 Å), and is 6.4 Å thick, with its lowest 50% of atoms held and Al and Rh outermost. In rev-vdW-DF2 it had the lowest surface energy of 8 endings of 5 low-index faces that aren't polar, each in its smallest cell, at chemical potentials midway between those of the film's equilibria with its two neighbouring solids. In rev-vdW-DF2's tests of this slab with Cl, CO and an adatom, a finer k-mesh than the energies' moved an energy of adsorption by up to 0.04 eV (2.3%), a wider cell (where the site was the same) by 0.009 eV (0.5%), and more held layers by 0.06 eV (3.7%), where the percentages are of those energies' mean size.", "method": "Plane-wave PAW DFT in our DFT code. rev-vdW-DF2 made the structures and vibrations, from starts that learned potentials proposed, and r²SCAN+rVV10, optB88-vdW and RPBE are single points on those structures. optB88-vdW is close kin to rev-vdW-DF2, so their agreement shows little, and RPBE has no dispersion, so it binds large fragments too weakly. A star marks what is adsorbed. Each fragment is alone in its cell on a clean face, where a film that grows is crowded and rough. Energies are electronic, with no zero-point energy unless they say so. The slab is Al32Rh32, with its lowest 32 atoms held, in a cell of 1.01 nm² by 25 Å, with a dipole correction. Its k-mesh is 2×2 shifted for structures and 3×3 for energies, which are extrapolated from a Gaussian smearing of 0.2 eV. Each energy had a search for lower electronic states. rev-vdW-DF2's also tested for a magnet, and the other methods have spin only where it found one. Wavenumbers are with the slab held still, so by the reduced mass the stretch of a bond to one of its atoms is too low, by up to about half where that atom is much the lighter. Reactants and products are each at their lowest found, and apart, from runs that aren't among those timed here. Free molecules and solids were relaxed in rev-vdW-DF2 too, in cells and meshes of their own, and each method has one cutoff for them and the slab. Atoms count as bonded within 1.22 times the sum of their covalent radii plus 0.1 Å, and hollows of different stacking aren't told apart.", "search": "The learned potential PET-MAD began 18 scans and 40 guesses with the bonds half made, and refined the lowest, which it also tried at 24 other places. Another learned potential climbed from 32 copies of the lowest tops. DFT tried 4 of the lowest paths, and a lower one may exist. Moves between sites and conformers are taken to be faster than the step. One calculator jumped between all these structures, which is the likely cause of any warning on its trajectory's energy.", "known_errors": ["Against 15 barriers of small molecules on Ru, Rh, Ir and NiAl, derived from measurements (three are those of functionals that match molecular beams, one of them RPBE), the mean absolute error was 0.41 eV (46% of the mean size) in rev-vdW-DF2, 0.50 (55%) in r²SCAN+rVV10, 0.35 (39%) in optB88-vdW and 0.16 (18%) in RPBE. On average rev-vdW-DF2 put the 7 from the gas 0.56 eV (77%) too low, the 5 splittings on the surface 0.29 eV (31%) too low and the 3 recombinations 0.28 eV (22%) too high. In rev-vdW-DF2, 29 differences between them of over 0.2 eV (0.87 on average) were 58% off, and 86% had the right sign. So rev-vdW-DF2 missed our pass mark (0.2 eV and 25%, with differences under 50% off and 85% right in sign). RPBE met it. Trends between faces are barely tested. No measured case had a halogen, a precursor or a large ligand, or was on Mo or a silicide.", "A random 162 steps were searched again on PET-MAD alone, about three times as hard and from another seed. In rev-vdW-DF2 its top was over 0.1 eV lower (about 14% of a typical barrier) in 24, and that much higher in 11. Only 10 of the lower ones were converged saddles that lead to the products, and those were at most 0.5 eV lower.", "As a test of the program alone, VASP made r²SCAN+rVV10 single points on the same structures for 1099 steps of smaller fragments without spin. Its barriers differed from our DFT code's by a mean 0.004 eV (0.6% of their mean size), and by at most 0.03."], "outcome": "The top is a saddle that was converged on DFT's forces, with a negative curvature along its mode. DFT relaxations from its two sides gave the structures before and after it. Those could stop at 0.05 eV/Å, so either may be a shelf and no true minimum.", "top_above_the_reactants_eV": {"rev-vdW-DF2": 0.8, "r²SCAN+rVV10": 0.8, "optB88-vdW": 0.9, "RPBE": 0.91, "range": "0.11 eV, 13% of their mean size (0.10 eV without RPBE)"}, "top_above_the_free_molecule_eV": {"rev-vdW-DF2": -0.4, "r²SCAN+rVV10": -0.59, "optB88-vdW": -0.24, "RPBE": 0.84, "range": "1.43 eV, 276% of their mean size (0.35 eV without RPBE)", "signs": "differ, but only by RPBE's"}, "reaction_energy_eV": {"rev-vdW-DF2": 0.12, "r²SCAN+rVV10": 0.11, "optB88-vdW": 0.21, "RPBE": 0.26, "range": "0.15 eV, 86% of their mean size (0.10 eV without RPBE)", "signs": "agree"}, "rates": {"about": "By transition-state theory, at kT/h over the highest in free energy of the top and the two sides, with no tunnelling, diffusion or count of equivalent paths. Where two fragments meet, a constant is per site, and is to be multiplied by both coverages. The adsorbate's atoms vibrate harmonically on a rigid slab, with imaginary modes and those under 50 cm⁻¹ raised to that, which understates the entropy of what is loosely bound.", "°C": [200, 300, 400], "forward": {"rev-vdW-DF2_zero_point_change_to_the_top_eV": -0.14, "rev-vdW-DF2_prefactor_over_the_top_at_300_°C_per_s": "9.6e+12", "log10_rate_constant_per_s": {"rev-vdW-DF2": [5.9, 7.2, 8.2], "r²SCAN+rVV10": [5.9, 7.2, 8.2], "optB88-vdW": [4.8, 6.3, 7.4], "RPBE": [4.8, 6.3, 7.3], "range": [1.1, 0.9, 0.9], "range_without_RPBE": [1.1, 0.9, 0.8]}}, "backward": {"rev-vdW-DF2_zero_point_change_to_the_top_eV": 0.02, "rev-vdW-DF2_prefactor_over_the_top_at_300_°C_per_s": "8.9e+12", "log10_rate_constant_per_s": {"rev-vdW-DF2": [5.6, 6.9, 7.8], "r²SCAN+rVV10": [5.4, 6.8, 7.7], "optB88-vdW": [5.4, 6.8, 7.7], "RPBE": [5.9, 7.2, 8.1], "range": [0.5, 0.4, 0.4], "range_without_RPBE": [0.2, 0.1, 0.1]}}, "from_the_gas": {"about": "Of an ideal gas that is trapped at every collision, and then either leaves or takes this step, on 15 sites a nm².", "collisions_per_site_and_s_at_10_Pa": [9800.0, 8900.0, 8200.0], "log10_chance_per_collision": {"rev-vdW-DF2": [-0.1, -0.5, -0.9], "r²SCAN+rVV10": [0.0, 0.0, -0.1], "optB88-vdW": [-1.2, -1.7, -2.0], "RPBE": [-12.7, -11.2, -10.1], "range": [12.7, 11.2, 10.0], "range_without_RPBE": [1.2, 1.7, 1.9]}}}, "in_rev-vdW-DF2": {"apart": {"cyclo[CH2CH2CH2CHCH]*": "C to 1 Rh (×2)", "cyclo[CH2CH2CHCHCH]*": "C to 1 Rh (×3)", "H*": "H to 1 Al and 2 Rh"}, "along_the_path": {"before": {"eV_against_the_top_on_the_structures_mesh": -0.75, "parting_C11–H12_Å": 1.1, "bonded": "C to 1 Rh (×2)"}, "top": {"eV_against_the_top_on_the_structures_mesh": 0.0, "parting_C11–H12_Å": 1.6, "bonded": "C to 1 Rh (×3); H to 1 Rh"}, "after": {"eV_against_the_top_on_the_structures_mesh": -0.6, "parting_C11–H12_Å": 2.62, "bonded": "C to 1 Rh (×3); H to 1 Al and 2 Rh"}}, "at_the_top": {"bonds_to_the_slab_Å": {"C1–Rh(s)": [2.31], "C3–Rh(s)": [2.23], "C11–Rh(s)": [2.31], "H12–Rh(s)": [1.63]}, "own_bonds_Å": {"C1–C3": 1.43, "C3–C5": 1.52, "C5–C8": 1.56, "C1–C11": 1.49, "C8–C11": 1.54}, "bader_charge_e": -0.26, "bader_charges_e": {"C1": -0.16, "C3": -0.1, "C5": 0.02, "C8": 0.02, "C11": -0.09}, "work_function_eV": {"clean": 5.05, "with_it": 4.13}, "d_band_centre_of_the_bonded_atoms_when_clean_eV": -1.61, "largest_move_of_a_slab_atom_Å": 0.21, "wavenumbers_cm-1": "865i 62 81 100 179 202 296 361 444 550 691 718 769 815 872 897 928 965 974 1041 1074 1084 1147 1204 1220 1243 1257 1304 1356 1428 1440 1859 2887 2910 2936 2961 2965 3019 3080", "structure_Å": "C1 0.00 0.00 1.97; H2 -0.83 0.70 2.15; C3 1.35 0.37 2.23; H4 1.58 1.39 2.55; C5 2.07 -0.78 2.91; H6 3.02 -1.08 2.42; H7 2.34 -0.47 3.94; C8 1.05 -1.95 2.94; H9 1.46 -2.87 2.47; H10 0.81 -2.23 3.98; C11 -0.24 -1.44 2.25; H12 -0.57 -2.75 1.39; H13 -1.16 -1.61 2.82; Rh(s) 1.11 0.51 0.01; Rh(s) -0.60 -1.87 0.01"}}, "notes": ["No barrier was sought between the gas and its adsorbed state."], "run_times": ["a search for a fragment's poses with the learned potential PET-MAD (77 atoms): 322 s on 16 vCPUs (AMD EPYC).", "a search for a step's saddles with the learned potential PET-MAD (77 atoms): 681 s on 16 vCPUs (AMD EPYC).", "rev-vdW-DF2 search for a saddle and its ends in our DFT code, with the learned potential PET-MAD choosing the steps, 2 runs (77 atoms): 287 to 1,060 s each on 16 vCPUs (AMD EPYC, Intel Xeon).", "rev-vdW-DF2 relaxation of a slab in our DFT code (64 atoms): 21 s on 16 vCPUs (AMD EPYC).", "rev-vdW-DF2 single point on a slab in our DFT code, with a search for lower electronic states, 3 runs (64 to 77 atoms): 12 to 226 s each on 16 vCPUs (AMD EPYC, Intel Xeon).", "r²SCAN+rVV10 single point on a slab in our DFT code, with a search for lower electronic states, 2 runs (64 to 77 atoms): 72 to 435 s each on 16 vCPUs (AMD EPYC, Intel Xeon).", "optB88-vdW single point on a slab in our DFT code, with a search for lower electronic states, 2 runs (64 to 77 atoms): 21 to 45 s each on 16 vCPUs (AMD EPYC, Intel Xeon).", "RPBE single point on a slab in our DFT code, with a search for lower electronic states, 2 runs (64 to 77 atoms): 18 to 22 s each on 16 vCPUs (AMD EPYC).", "searches for saddles and their ends with a learned potential, and not DFT (77 atoms): 20 s on one shared H100.", "rev-vdW-DF2 force constants of an adsorbate by finite differences in our DFT code, 3 runs (77 atoms): 245 to 474 s each on 16 vCPUs (AMD EPYC, Intel Xeon)."]}